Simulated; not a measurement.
{"formula": "SnS2", "space_group": "P6_3mc", "property": "large polarons", "method": {"name": "r²SCAN+rVV10, by Fröhlich's model and Feynman's solution of it, from the band masses, the Born charges and the vibrations at Γ, with the response to a field in r²SCAN", "program": "dft", "known_error": "In our tests on six simple semiconductors and halides, the electrons' coupling lay within 20% of the value that follows from measurements in five (listed by Devreese, arXiv:cond-mat/0004497) and was half of it in CuCl (whose measured phonon we took from memory), and holes, edges of d or f bands and compounds of Pb, Bi or Po weren't tested."}, "notes": ["Spin–orbit coupling is left out. Where the edge is made of the p, d or f levels of Sn, it can change a mass severalfold, and the other values change with the mass.", "Masses are in electron masses, at the polar phonons' energy from each band edge, and α is the Fröhlich coupling. The model leaves out short-range forces, which can trap a carrier whatever its α.", "Here k is in the reciprocal vectors of the cell that is given.", "The remaining notes are on the crystal's structure and ground state.", "The gap in r²SCAN+rVV10 is typically 20 to 30% too narrow, by our tests."], "structure": {"cell": {"a": 3.661, "c": 11.942}, "sites": [["Sn", "2b", "1/3", "2/3", 0], ["S", "2a", 0, 0, 0.1227], ["S", "2b", "1/3", "2/3", 0.3774]], "relaxed_in": "r²SCAN+rVV10", "starting_structure": "a calculated one from the Materials Project"}, "values": {"electron_frohlich_coupling": 0.852, "electron_polaron_binding_meV": 32, "electron_polaron_mass_m_e": 0.47, "hole_frohlich_coupling": 1.71, "hole_polaron_binding_meV": 65, "hole_polaron_mass_m_e": 2.1, "mean_longitudinal_polar_phonon_meV": 37}, "ground_state": {"method": "r²SCAN+rVV10", "program": "dft", "energy_above_hull_meV_per_atom": 0, "magnetic_order": "none"}, "notes_on_the_results": {"notes": ["ε∞ is 6.65 and ε₀ is 13.0, and 1/ε∞ − 1/ε₀, as a mean over directions, is 0.0680. The longitudinal polar modes that screen most lie between 32 and 44 meV.", "Electrons, at M: the conductivity mass is 0.40, and α uses ⟨√m⟩² = 0.43. Summed over the polar modes, α is 0.85, and with a mean phonon of 37 meV the length √(ħ/2mω) is 15.5 Å. The polaron is bound by 31.7 meV, and its mass is 0.47. With the band's anisotropy, the coupling is taken to add to the polaron's mass as α = 0.95 would in a round band.", "Holes, at a point near k = (0.11, 0.11, 0): the conductivity mass is 1.4, and α uses ⟨√m⟩² = 1.6. Summed over the polar modes, α is 1.71, and with a mean phonon of 37 meV the length √(ħ/2mω) is 7.9 Å. The polaron is bound by 65.0 meV, and its mass is 2.1. With the band's anisotropy, the coupling is taken to add to the polaron's mass as α = 1.93 would in a round band. By direction and band, the masses run from about 0.79 to 4.1 or more, so one mass stands for them only roughly."]}, "run_times": {"this_property": ["r²SCAN+rVV10 finite-difference Γ-point phonons with their ground state (6 atoms, 192 k-points): 71 s on 16 vCPUs (Intel Xeon).", "r²SCAN DFPT permittivity and Born charges with their ground state (6 atoms, 192 k-points, 256-point k-mesh for the field's response in a reduced basis): 2.5 min on 4 vCPUs (AMD EPYC).", "r²SCAN+rVV10 single point with band energies, 5 runs (6 atoms, 98 k-points): from 7 s (bands at 1 k-point) to 11 s (bands at 99 k-points) on 4 vCPUs (AMD EPYC), summing to 41 s.", "Together these used 32 vCPU-minutes."]}}